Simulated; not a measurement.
{"material": "amorphous SiO₂/largely crystalline HfO₂ with an oxide layer of Ta", "family": "dipole layers between amorphous silica and largely crystalline hafnia", "design": {"dopant": "Ta", "codopant": null, "share": 50}, "added_cations_1e14_per_cm2": {"Ta": 7.26}, "method": "Learned potentials made this structure. NEP89 quenched the two films, and PET-MAD relaxed them, and then, with every mass set to 25 u, melted the middle of the stack at 5000 K, held it at 3200 K for 4.5 ps, cooled it to 1400 K in 9 ps and then to 100 K, and relaxed it. r²SCAN at 500 eV (PAW, Γ point, dipole correction) then relaxed it for up to 12 steps, towards 0.12 eV/Å. Atoms tagged 0 stayed where the potentials put them, and those tagged 2 moved as one body. The undoped stacks' and crystalline oxides' values were calculated beforehand in the DFT code, with the same PAW files. A threshold shift is the vacuum step of a blank, which is the same stack with a layer of HfO₂, less this stack's.", "check_against_measurements": "This method missed its check: for six elements, differences between mean shifts were 0.32 V off, where 0.25 was allowed and predicting no change gives 0.44. That supports a large change's direction, and not its size. The other quantities are unchecked.", "limits": "There is no silicon channel, gate metal or fixed charge, and the layer was put at the interface by hand. The potentials have no explicit long-range electrostatics. PET-MAD's energies favour large dipoles more than r²SCAN's do, so it probably exaggerates differences between layers. The slab's free faces can set its gap. The melt's height is fixed by an assumed volume for each oxide, which the added thickness mostly repeats.", "note": "This is one small glass. Its step scatters from glass to glass by 0.6 to 1.2 V, depending on the layer, so only the mean of many is a prediction. A state's shares are as the DFT code divides it among the atoms, and another division would give other shares.", "zero_of_the_shifts": "The blank only adds HfO₂ to HfO₂, which should shift nothing, yet its vacuum step lies 0.26 ± 0.05 V from that of the stack with no layer, for an unknown cause. So the zero of these shifts is unsure by about that much, and those from the blank were mostly more negative than the measured ones. This layer's mean shift is negative from the blank and positive from the stack with no layer, so the calculation doesn't show which way it moves a threshold.", "threshold_shift_of_all_cells_V": {"mean": -0.119, "standard_error": 0.067, "cells": 127, "mean_from_the_stack_with_no_layer": 0.142}, "r2SCAN": {"vacuum_step_hafnia_less_silica_eV": -0.468, "slab_gap_eV": 3.113, "highest_filled_state_shares": {"O": 0.96, "Si": 0.0, "Hf": 0.04, "Ta": 0.0}, "lowest_empty_state_shares": {"O": 0.35, "Si": 0.01, "Hf": 0.02, "Ta": 0.62}, "threshold_shift_V": -0.508, "largest_force_left_eV_per_angstrom": 0.293, "dopants": {"Ta": {"effective_coordination_number": 4.5, "oxygen_bond_angstrom": 1.896, "share_of_its_oxygens_on_Si": 0.28, "share_of_its_oxygens_on_Hf": 0.41}}, "Si_O_Si_bridges": 44, "oxygens_on_one_Si": 8, "O_O_bonds": 0}, "structure_from_the_learned_potentials": {"cell_angstrom": [10.5, 10.5, 30.0], "elements": "O O O O O O Si O Si Si Si O O O O O Si Si Si O O O O O O Si Si Si O O O Si O O O O Si O O O O Si O O O O Si Si O O Si Si O O Si O O O O O Si Si Si Si O O O Si O O O Si O O Hf O O Hf O Hf O O O Hf O Hf O O O O Hf O Hf Hf Hf Hf O O O O O O Hf O O O Hf O Hf O O O O Hf O O Hf Hf O O O Hf O O Hf O Hf O O O Hf Hf O O O Hf Hf O O O O Hf O O O O Ta Ta O O O O O O Ta O Ta O O O Ta O O Ta O O Ta O O O O Ta", "tags": "1011100110110100010100100110001000010111100100001000111100111110010101012111221222212211122121112112112221111211222212122112211221112212211122211111111111111111111111111111", "positions_angstrom": [[8.259, 2.623, 9.977], [5.072, 6.774, 6.514], [6.044, 5.484, 9.57], [6.891, 3.56, 13.939], [8.462, 9.392, 11.58], [7.881, 7.636, 6.177], [1.552, 8.604, 6.52], [5.821, 9.662, 11.701], [4.414, 5.744, 9.675], [4.148, 9.952, 6.352], [7.215, 10.418, 11.438], [4.583, 7.382, 9.787], [2.979, 3.093, 6.422], [0.074, 10.325, 12.595], [3.766, 5.393, 8.244], [9.77, 1.144, 8.609], [4.413, 2.364, 6.653], [6.052, 8.195, 12.38], [8.202, 1.289, 9.013], [3.808, 5.268, 11.077], [1.189, 4.68, 8.003], [5.832, 3.13, 6.345], [2.188, 0.962, 12.221], [2.469, 7.542, 7.384], [9.342, 5.638, 5.456], [1.13, 6.827, 11.294], [3.498, 1.697, 11.576], [9.357, 4.074, 5.903], [6.7, 7.83, 8.369], [0.802, 9.751, 7.383], [1.1, 6.773, 9.701], [0.252, 5.694, 8.864], [4.373, 0.968, 5.805], [9.897, 6.681, 7.864], [2.63, 5.498, 5.921], [6.852, 7.388, 11.192], [3.447, 0.871, 8.806], [8.935, 4.055, 12.209], [0.691, 10.241, 10.194], [2.829, 3.995, 13.4], [7.36, 1.023, 12.634], [7.42, 2.819, 6.625], [1.883, 1.278, 8.623], [10.272, 7.514, 11.863], [0.444, 3.66, 5.815], [4.423, 2.023, 8.241], [1.805, 4.212, 6.546], [0.62, 0.262, 8.622], [6.822, 8.456, 13.756], [3.784, 10.035, 7.945], [9.432, 7.019, 6.324], [6.34, 7.835, 6.791], [4.727, 2.074, 12.545], [9.94, 4.682, 9.866], [6.213, 7.121, 9.727], [2.317, 7.799, 11.733], [8.34, 2.939, 5.217], [7.462, 1.465, 7.558], [4.684, 7.492, 12.773], [3.887, 0.723, 10.349], [2.688, 4.386, 11.831], [9.692, 8.88, 12.426], [3.146, 7.724, 13.112], [3.541, 6.37, 6.969], [8.438, 3.956, 7.301], [7.318, 0.266, 9.868], [2.795, 9.296, 5.647], [9.416, 3.432, 10.801], [5.598, 9.187, 6.227], [0.025, 2.211, 11.174], [0.24, 7.899, 5.78], [0.779, 0.812, 11.439], [7.788, 3.069, 22.765], [0.141, 4.608, 14.244], [2.659, 6.445, 20.593], [5.4, 6.734, 19.032], [7.788, 10.07, 22.766], [3.95, 1.315, 23.262], [4.142, 1.375, 21.153], [1.284, 6.564, 24.357], [7.832, 1.317, 24.722], [10.316, 6.566, 22.964], [10.315, 3.066, 22.966], [6.45, 0.952, 17.61], [2.579, 4.815, 24.734], [1.285, 3.064, 24.358], [6.369, 4.178, 20.616], [8.258, 6.264, 14.176], [8.28, 1.14, 18.272], [7.832, 4.817, 24.721], [6.539, 3.064, 24.352], [1.127, 7.884, 20.542], [9.202, 4.815, 23.25], [9.914, 10.486, 18.06], [4.622, 3.066, 20.209], [8.203, 10.033, 20.627], [0.138, 1.315, 24.778], [1.383, 6.322, 16.115], [8.456, 9.112, 18.763], [5.392, 1.314, 24.783], [3.788, 8.32, 21.182], [2.945, 10.223, 19.549], [1.285, 10.064, 24.358], [0.138, 4.816, 24.78], [2.538, 6.568, 22.776], [2.758, 6.754, 18.6], [9.969, 6.516, 20.393], [9.094, 4.758, 21.162], [4.872, 10.017, 20.374], [10.314, 10.064, 22.967], [6.49, 8.547, 20.542], [8.368, 3.817, 18.706], [5.063, 10.065, 22.97], [6.538, 6.564, 24.351], [2.579, 1.318, 24.735], [5.391, 8.314, 24.783], [6.719, 8.166, 18.321], [9.202, 1.315, 23.25], [8.967, 1.414, 21.189], [2.537, 3.069, 22.775], [7.789, 6.568, 22.765], [6.227, 6.305, 20.689], [0.761, 8.913, 17.597], [2.58, 8.317, 24.732], [3.951, 8.314, 23.261], [9.141, 8.25, 21.228], [7.953, 8.217, 15.307], [5.392, 4.814, 24.783], [7.831, 8.316, 24.72], [8.766, 4.46, 16.068], [1.627, 9.74, 20.816], [8.1, 3.124, 20.565], [0.137, 8.313, 24.78], [5.063, 3.064, 22.97], [4.096, 5.026, 21.055], [6.539, 10.063, 24.352], [9.202, 8.314, 23.25], [7.646, 6.863, 16.863], [6.815, 9.27, 16.514], [6.566, 0.713, 20.415], [5.063, 6.564, 22.969], [3.95, 4.814, 23.262], [2.537, 10.071, 22.776], [0.747, 1.547, 17.696], [4.784, 0.392, 14.44], [10.463, 10.39, 19.981], [10.281, 0.29, 14.63], [8.635, 4.509, 14.104], [2.67, 6.476, 13.988], [10.194, 6.11, 18.342], [5.443, 9.827, 18.453], [3.438, 8.692, 16.428], [6.595, 1.577, 15.683], [1.574, 0.572, 15.145], [2.392, 2.32, 17.488], [2.815, 9.086, 13.887], [8.631, 5.36, 17.727], [1.324, 5.289, 11.787], [9.534, 8.838, 14.034], [2.93, 3.144, 19.035], [1.821, 4.94, 14.789], [9.572, 1.875, 14.389], [1.093, 5.363, 20.602], [2.035, 7.666, 17.22], [2.785, 3.032, 10.963], [2.276, 3.668, 16.165], [3.332, 10.25, 15.317], [5.503, 2.414, 18.557], [9.333, 10.058, 16.077], [7.89, 6.412, 19.471], [3.603, 1.05, 16.819], [6.163, 1.832, 13.875]]}, "structure_after_r2SCAN": {"cell_angstrom": [10.5, 10.5, 30.0], "elements": "O O O O O O Si O Si Si Si O O O O O Si Si Si O O O O O O Si Si Si O O O Si O O O O Si O O O O Si O O O O Si Si O O Si Si O O Si O O O O O Si Si Si Si O O O Si O O O Si O O Hf O O Hf O Hf O O O Hf O Hf O O O O Hf O Hf Hf Hf Hf O O O O O O Hf O O O Hf O Hf O O O O Hf O O Hf Hf O O O Hf O O Hf O Hf O O O Hf Hf O O O Hf Hf O O O O Hf O O O O Ta Ta O O O O O O Ta O Ta O O O Ta O O Ta O O Ta O O O O Ta", "tags": "1011100110110100010100100110001000010111100100001000111100111110010101012111221222212211122121112112112221111211222212122112211221112212211122211111111111111111111111111111", "positions_angstrom": [[8.255, 2.626, 9.954], [5.072, 6.774, 6.514], [6.083, 5.42, 9.459], [6.936, 3.314, 14.11], [8.504, 9.211, 11.617], [7.881, 7.636, 6.177], [1.552, 8.604, 6.52], [5.882, 9.494, 11.684], [4.463, 5.68, 9.656], [4.148, 9.952, 6.352], [7.279, 10.27, 11.474], [4.634, 7.312, 9.805], [2.979, 3.093, 6.422], [0.017, 10.314, 12.638], [3.766, 5.393, 8.244], [9.77, 1.144, 8.609], [4.413, 2.364, 6.653], [6.08, 8.005, 12.334], [8.202, 1.289, 9.013], [3.913, 5.147, 11.045], [1.189, 4.68, 8.003], [5.832, 3.13, 6.345], [2.188, 0.869, 12.215], [2.469, 7.542, 7.384], [9.342, 5.638, 5.456], [1.161, 6.778, 11.355], [3.542, 1.575, 11.615], [9.357, 4.074, 5.903], [6.7, 7.83, 8.369], [0.802, 9.751, 7.383], [0.988, 6.8, 9.763], [0.252, 5.694, 8.864], [4.373, 0.968, 5.805], [9.897, 6.681, 7.864], [2.63, 5.498, 5.921], [6.911, 7.227, 11.152], [3.447, 0.871, 8.806], [8.95, 3.932, 12.22], [0.687, 10.208, 10.182], [2.999, 3.987, 13.41], [7.417, 0.794, 12.743], [7.42, 2.819, 6.625], [1.883, 1.278, 8.623], [10.386, 7.46, 12.13], [0.444, 3.66, 5.815], [4.423, 2.023, 8.241], [1.805, 4.212, 6.546], [0.62, 0.262, 8.622], [6.864, 8.179, 13.709], [3.784, 10.035, 7.945], [9.432, 7.019, 6.324], [6.34, 7.835, 6.791], [4.814, 1.846, 12.555], [9.96, 4.646, 9.862], [6.256, 7.041, 9.692], [2.387, 7.742, 11.694], [8.34, 2.939, 5.217], [7.462, 1.465, 7.558], [4.708, 7.32, 12.741], [3.892, 0.649, 10.332], [2.785, 4.318, 11.843], [9.709, 8.834, 12.577], [3.187, 7.663, 13.096], [3.541, 6.37, 6.969], [8.438, 3.956, 7.301], [7.42, 0.223, 9.927], [2.795, 9.296, 5.647], [9.439, 3.387, 10.788], [5.598, 9.187, 6.227], [0.038, 2.152, 11.149], [0.24, 7.899, 5.78], [0.77, 0.746, 11.454], [8.035, 2.578, 22.825], [0.27, 4.526, 14.191], [2.934, 6.026, 20.615], [5.577, 6.249, 19.065], [8.034, 9.579, 22.826], [4.196, 0.824, 23.322], [4.3, 0.899, 21.184], [1.531, 6.074, 24.418], [8.079, 0.826, 24.783], [10.563, 6.076, 23.024], [10.562, 2.575, 23.026], [6.737, 0.453, 17.706], [2.826, 4.324, 24.794], [1.531, 2.574, 24.418], [6.628, 3.655, 20.59], [8.293, 5.931, 14.241], [8.42, 0.99, 18.673], [8.078, 4.326, 24.781], [6.786, 2.573, 24.412], [1.369, 7.437, 20.821], [9.448, 4.325, 23.31], [10.061, 10.381, 18.188], [4.873, 2.574, 20.26], [8.37, 9.583, 20.704], [0.385, 0.824, 24.838], [1.491, 6.173, 16.175], [8.515, 8.935, 18.711], [5.639, 0.823, 24.844], [4.166, 7.736, 21.253], [3.069, 9.618, 19.695], [1.532, 9.573, 24.418], [0.384, 4.325, 24.84], [2.785, 6.077, 22.836], [2.876, 6.663, 18.683], [10.211, 6.044, 20.516], [9.343, 4.279, 21.219], [5.032, 9.518, 20.436], [10.561, 9.574, 23.027], [6.711, 8.06, 20.544], [8.764, 3.518, 18.755], [5.309, 9.574, 23.031], [6.785, 6.073, 24.411], [2.826, 0.827, 24.795], [5.638, 7.823, 24.843], [6.908, 7.729, 18.374], [9.449, 0.824, 23.31], [9.19, 0.939, 21.278], [2.784, 2.578, 22.835], [8.036, 6.078, 22.825], [6.368, 5.837, 20.738], [0.699, 8.771, 17.493], [2.826, 7.826, 24.792], [4.198, 7.824, 23.321], [9.36, 7.8, 21.262], [7.953, 7.75, 15.239], [5.638, 4.324, 24.843], [8.078, 7.825, 24.78], [9.019, 4.173, 16.106], [1.71, 9.322, 20.974], [8.37, 2.635, 20.542], [0.384, 7.823, 24.84], [5.309, 2.574, 23.031], [4.393, 4.599, 21.103], [6.786, 9.573, 24.412], [9.449, 7.824, 23.31], [7.809, 6.478, 16.908], [6.987, 8.857, 16.515], [6.708, 0.215, 20.561], [5.31, 6.073, 23.029], [4.196, 4.324, 23.322], [2.784, 9.58, 22.836], [0.784, 1.536, 18.0], [4.621, 0.502, 14.654], [10.61, 9.931, 20.03], [10.128, 0.442, 14.673], [8.751, 4.155, 14.175], [2.617, 6.469, 13.986], [10.453, 5.891, 18.412], [5.619, 9.386, 18.502], [3.348, 8.558, 16.409], [6.772, 1.135, 15.727], [1.45, 0.516, 15.122], [2.413, 2.269, 17.6], [2.95, 9.065, 13.833], [8.909, 5.069, 17.809], [1.423, 5.218, 11.741], [9.443, 8.897, 14.201], [3.218, 2.936, 19.103], [1.918, 4.848, 14.806], [9.547, 2.089, 14.296], [1.368, 4.933, 20.565], [2.04, 7.522, 17.322], [2.855, 2.934, 11.024], [2.348, 3.553, 16.186], [3.182, 10.172, 15.378], [5.672, 1.839, 18.584], [9.337, 10.516, 16.239], [8.096, 6.008, 19.498], [3.379, 0.814, 16.998], [6.205, 1.597, 14.003]]}, "run_times": ["melt and quench of 2 cells with the learned potential PET-MAD, 64 runs (172 atoms): 2,169 to 5,211 s each on 4 vCPUs (AMD EPYC, Intel Xeon).", "r²SCAN relaxation, 128 runs (172 atoms): 123 to 933 s each on 16 vCPUs (AMD EPYC, Intel Xeon).", "HSE06 single point, 4 runs (172 atoms): 501 to 856 s each on 16 vCPUs (AMD EPYC, Intel Xeon)."]}